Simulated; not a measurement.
{"formula": "CsHgBr2F", "space_group": "P2_1/m", "property": "effective masses", "method": {"name": "r²SCAN+rVV10 without spin–orbit coupling or phonons, as the bare bands' conductivity masses, averaged over each edge's carriers at 300 K", "program": "The DFT code and BoltzTraP2 26.3.1", "known_error": "In our tests against HSE06 with spin–orbit coupling, r²SCAN's mean masses were 8% off for the electrons of 12 semiconductors and 13% off for the holes of nine, which were mostly too light."}, "notes": ["A carrier's mass is the harmonic mean over directions.", "The distance to the next band is the least at one k-point, among the states within 0.1 eV of the edge.", "Spin–orbit coupling on its heavy atoms can change the masses markedly.", "Values are capped at 50 mₑ. A heavier mass is only rough, and the interpolation's noise can make it far too light.", "The remaining notes are on the crystal's structure and ground state.", "The gap of a halide in r²SCAN+rVV10 is typically 25 to 35% too narrow, by our tests."], "caution": "The crystal's structure or ground state is in some doubt; see the notes after the results.", "structure": {"cell": {"a": 7.562, "b": 4.749, "c": 8.557, "beta": 103.81}, "sites": [["Cs", "2e", 0.1113, 0.25, 0.3225], ["Hg", "2e", 0.3911, 0.25, 0.7923], ["Br", "2e", 0.6141, 0.25, 0.3906], ["Br", "2e", 0.7143, 0.25, 0.9612], ["F", "2e", 0.1048, 0.25, 0.6988]], "relaxed_in": "r²SCAN+rVV10", "starting_structure": "a calculated one from the Alexandria database"}, "values": {"electron_mass_mₑ": 0.48, "electron_masses_by_direction_mₑ": {"along b": 0.38, "along [101]": 0.46, "at 6° from [10−1]": 0.72}, "electron_density_of_states_mass_mₑ": 0.48, "effective_density_of_conduction_states_at_300_K_per_cm3": 8.3e+18, "conduction_bottom_at": "Γ", "distance_to_the_next_conduction_band_eV": 0.68, "hole_mass_mₑ": 2.9, "hole_masses_by_direction_mₑ": {"at 2° from c": 1.7, "along b": 2.3, "at 2° from the normal to the bc plane": "over 50"}, "hole_density_of_states_mass_mₑ": 4.1, "effective_density_of_valence_states_at_300_K_per_cm3": 2.1e+20, "valence_top_at": "Γ", "distance_to_the_next_valence_band_eV": 0.14}, "ground_state": {"method": "r²SCAN+rVV10", "program": "dft", "energy_above_hull_meV_per_atom": 10, "magnetic_order": "none"}, "notes_on_the_results": {"notes": ["Holes, whose edge lies at Γ: 1.74 mₑ at 2° from c, 2.31 along b and 53 at 2° from the normal to the bc plane, with a harmonic mean of 2.93. Their density-of-states mass, with all bands and valleys, is 4.11 mₑ. At the edge's own wavevector, the next band lies 0.40 eV lower. Among the states within 0.1 eV of the edge, that vertical distance falls to about 0.14 eV.", "The remaining notes are on the crystal's structure and ground state.", "The crystal's relaxation moved far from the starting structure.", "The crystal's strongest bonds, judged by their lengths, formed layers before its relaxation, and now form a three-dimensional network."]}, "run_times": {"this_property": ["r²SCAN+rVV10 single point with band energies, 6 runs (10 atoms, 32 k-points): from 7 s (bands at 56 k-points) to 23 s (bands at 259 k-points) on 16 vCPUs, summing to 81 s.", "BoltzTraP2, band interpolation and Boltzmann transport (10 atoms, 4 bands, 653 irreducible k-points): 20 s on 4 vCPUs (Intel Xeon).", "Together these used 23 vCPU-minutes."]}}